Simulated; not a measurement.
{"title": "the first reaction of Cl• near the Si–Si back bond of (*Si)₂(*SiH)SiCl, on Si(100)-(2×1), with one H on each dimer atom", "sort": "an etchant's first reaction at a bond", "process": "chemical etching, by neutral molecules or atoms in a vacuum, with no ions, light or solvent", "equation": "the surface + Cl(g) → Cl (on its neighbour Si41), with the surface's Si37–Si41 parted", "notation": "A star marks an atom that is bound to the rest of the solid, a dot a dangling bond, and (g) one molecule or atom in the gas.", "surface": "Si(100)-(2×1), with one H on each dimer atom. On the reacting Si atom, Cl took the place of H.", "molecules": ["Cl, chlorine atom"], "method": {"slab": "The slab was cut from the bulk crystal, with 7 atomic layers and an H-capped back. The lowest 2 layers and their H are held. For this record DFT relaxed all but the 32 held atoms of the slab's 80 (Si₅₆H₂₃Cl), in a periodic cell of 10.87 by 10.87 Å at 90° (1.18 nm²) that is 25 Å high.", "dft": "Plane-wave PAW DFT, with a cutoff of 510 eV (around which the plane waves fade out), a 2×2 mesh of k-points shifted from Γ by 0.5 and 0.5 of a step, Gaussian smearing of 0.01 eV and a dipole correction. Each gas is one molecule in a box, at the same cutoff. Structures were converged on r²SCAN+rVV10's own forces, to 0.03 eV/Å unless a doubt says otherwise, by our optimiser, in which a learned potential only chooses the next point. Each energy is then a single point with a search for lower electronic states, magnetic ones included. The values in HSE06-D3(BJ), rev-vdW-DF2 and RPBE are such single points on r²SCAN+rVV10's structures, and not those methods' own minima or saddles. RPBE has no dispersion term, so can put a state that dispersion binds, as it does a large adsorbed molecule, far too high.", "search": "Paths were searched with the potential PET-MAD (PET-MAD-S 1.6, learned from r²SCAN without spin), with D3(BJ) added. From 3 choices of reacting atoms it relaxed 111 poses with the bonds half made, tried to climb from 4 of them to saddles, and drove the bonds from 10 other starts, and found 12 paths, repeats included. The choices were of these sorts: at the reacting atom; at its neighbour. 4 of the lowest paths were then tried in DFT. The record gives one that runs downhill from the gas if there is one, and otherwise the lowest, preferring those without side reactions. Each saddle has a negative curvature in DFT, and was followed down on both sides. A lower path, or another reaction altogether, may exist. Any barrier between the gas and the path's start wasn't searched for in DFT. Beside those counts, a second search from 23 new starts, with another learned potential, offered DFT one further path. Paths that begin after some other reaction were refused.", "zero_point_terms": "They are harmonic, from the vibrations of 9 atoms at and around the reacting bonds, with all the others held.", "warnings": "The optimiser's points go through the program's interface for dynamics, which can warn of a trajectory's energy whenever the search jumps to an unrelated structure. A real change of electronic state at a given structure shows against its single point, and is then listed as a doubt."}, "known_errors": ["For five abstractions of H from silanes and germane by H or Br atoms in the gas, whose measured activation energies are 0.03 to 0.22 eV, r²SCAN+rVV10 and HSE06-D3(BJ) gave no barrier, and CCSD(T) on r²SCAN+rVV10's paths was 67% too low, so all missed our mark. The highest step of one atom's removal didn't predict the measured activation energies of eight whole etches of Si and SiO₂, and missed our mark. Three of those, all by halogens or their atoms, had a stage for which no path to a stable product was found, and the other five were off by 0.8 eV on average (about 80%).", "In a random 44 steps with a whole barrier, a harder search from another seed moved that by a mean 0.04 eV (3%), and lowered no highest saddle by over 0.05 eV, but in two it found only a barrier 0.3 or 0.5 eV (5 or 48%) higher. Of eight with a partial or stray path, it lowered one by 1.05 eV (75% of those barriers' mean). Of 11 with no barrier, it gave a saddle in one. ", "Energies are electronic ones, extrapolated to no smearing, with no zero-point, thermal or entropy terms and no spin–orbit coupling. They hold for this slab and coverage, and the slab's size wasn't varied for this case.", "Only this bond was searched, so the etchant may react more easily at another. "], "doubts": ["Semilocal DFT spreads an unpaired electron too widely, which usually lowers a radical's barriers, and can remove them.", "Spin–orbit coupling is left out. It lowers a free halogen atom more than a bound one, so energies from the gas are too low, slightly for Cl and most for I.", "This is the flat monohydride, whereas a wafer that was last cleaned in HF is rougher and richer in H.", "Some of these results are doubtful; see the notes after them."], "reacting_bonds": {"mechanism_searched": "A search for the cleavage of just this bond found no path from the whole etchant and surface. So this one asked only for the radical's binding to either of its atoms, and the equation tells what followed. A further try then did find a path for that cleavage, which has a record of its own.", "how_the_search_began": "at its neighbour", "bonds_to_form": ["Si41–Cl81"]}, "outcome": "One saddle was found on the path. The etchant first binds elsewhere (Si46–Cl81), so the path starts from there.", "values": [{"quantity": "barrier, from where the etchant first binds", "definition": "The energy of the saddle less that of the path's start.", "eV": {"r²SCAN+rVV10": 0.24, "HSE06-D3(BJ)": 0.48, "rev-vdW-DF2": 0.06, "RPBE": 0.1}, "agreement": "The slab's 3 methods with dispersion span 0.42 eV, or 175% of r²SCAN+rVV10's value.", "zero_point_term_to_add_eV": {"r²SCAN+rVV10": -0.03}}, {"quantity": "saddle's energy from the gas", "definition": "The energy of the saddle less that of the reactants apart. It's negative where the saddle lies below the gas's level.", "eV": {"r²SCAN+rVV10": -1.48, "HSE06-D3(BJ)": -1.24, "rev-vdW-DF2": -1.69, "RPBE": -1.08}, "agreement": "The slab's 3 methods with dispersion agree on the sign, and span 0.45 eV, or 30% of r²SCAN+rVV10's value. RPBE, without dispersion, has the same sign as r²SCAN+rVV10.", "zero_point_term_to_add_eV": {"r²SCAN+rVV10": -0.01}}, {"quantity": "reverse barrier, for a part of the step", "definition": "The energy of the saddle less that of the path's end.", "eV": {"r²SCAN+rVV10": 0.26, "HSE06-D3(BJ)": 0.5, "rev-vdW-DF2": 0.08, "RPBE": 0.12}, "agreement": "The slab's 3 methods with dispersion span 0.42 eV, or 162% of r²SCAN+rVV10's value.", "zero_point_term_to_add_eV": {"r²SCAN+rVV10": -0.03}}, {"quantity": "reaction energy", "definition": "The energy of the path's end less that of the reactants apart. It's negative where the step releases energy. The product is the minimum in which this path ends, and may not be the lowest.", "eV": {"r²SCAN+rVV10": -1.74, "HSE06-D3(BJ)": -1.74, "rev-vdW-DF2": -1.77, "RPBE": -1.2}, "agreement": "The slab's 3 methods with dispersion agree on the sign, and span 0.03 eV, or 2% of r²SCAN+rVV10's value. RPBE, without dispersion, has the same sign as r²SCAN+rVV10.", "zero_point_term_to_add_eV": {"r²SCAN+rVV10": 0.02}}], "notes": ["In the potential, 10 of the 12 paths that were found reached the product with no saddle.", "HSE06-D3(BJ)'s values are less sure, since the program warned of the path's start and the path's end (dispersion reference change)."], "states": {"about": "All of these are r²SCAN+rVV10's, unless a key names another method. An atom's number is its place in the cell, and a bonded neighbour is any atom within about 1.3 times the sum of the covalent radii, which at a saddle can be a mere contact. Energies count from the surface before the step, with any arriving gas far away. An imaginary wavenumber is from DFT's curvature along a direction that the optimiser's model gave, so its size is a lower limit. Stiff vibrations are the harmonic ones above 1300 cm⁻¹, of the atoms around the reacting bonds alone. Bader's charges are left out where their basins were doubtful, and on a slab with covalent bonds between like atoms, where their signs can mislead. Löwdin's are on another scale, and are too positive by the electrons that their orbitals miss, as their mean shows. Atoms' moments are Hirshfeld's. A slab's gap and edges are those of the whole thin slab at its k-points, surface states and underside included, so they aren't the material's own. Those points omit Γ, so they can overstate even the slab's gap, and serve only to compare states. The dipole is the whole cell's, and is positive where its positive end is on top.", "in_order": [{"state": "the surface before the step", "is": "a minimum", "stiff_vibrations_per_cm": [2168], "bonded_neighbours_Å": {"Si41": "Si37 2.35, Si49 2.35, Si50 2.36, Si34 2.38"}, "loewdin_charges_e": {"Si41": 0.0, "mean of all atoms": 0.04}, "gap_eV": {"r²SCAN+rVV10": 1.67, "HSE06-D3(BJ)": 2.1}, "band_edges_from_the_vacuum_eV": {"r²SCAN+rVV10": {"highest_filled": -5.45, "lowest_empty": -3.78}, "HSE06-D3(BJ)": {"highest_filled": -5.71, "lowest_empty": -3.61}}, "dipole_e_Å": -0.1}, {"state": "the arriving gas", "is": "an atom of Cl", "bonded_neighbours_Å": {"Cl81": "none"}, "loewdin_charges_e": {"Cl81": 0.01, "mean of all atoms": 0.01}, "moments_muB": {"molecule": 1.0, "Cl81": 1.0}}, {"state": "the path's start", "is": "a minimum", "energy_eV": -1.72, "lengths_Å": {"Si41–Cl81": 3.19}, "stiff_vibrations_per_cm": [2187], "bonded_neighbours_Å": {"Si41": "Si50 2.35, Si37 2.35, Si49 2.36, Si34 2.39", "Cl81": "Si46 2.16"}, "loewdin_charges_e": {"Si41": 0.03, "Cl81": -0.27, "mean of all atoms": 0.04}, "moments_muB": {"cell": 1.0, "Si35": 0.4}, "gap_eV": {"r²SCAN+rVV10": 0.68, "HSE06-D3(BJ)": 0.99}, "dipole_e_Å": -0.25, "other_bonds_since_the_reactants": "Si46–Cl81 formed, and Si35–Si46 parted"}, {"state": "the saddle", "is": "a saddle", "energy_eV": -1.48, "lengths_Å": {"Si41–Cl81": 2.59}, "imaginary_wavenumber_per_cm": 154, "stiff_vibrations_per_cm": [2186], "bonded_neighbours_Å": {"Si41": "Si50 2.36, Si49 2.36, Si34 2.42, Si37 2.50, Cl81 2.59", "Cl81": "Si46 2.58, Si41 2.59"}, "loewdin_charges_e": {"Si41": 0.13, "Cl81": -0.33, "mean of all atoms": 0.04}, "gap_eV": {"r²SCAN+rVV10": 0.0, "HSE06-D3(BJ)": 0.0}, "dipole_e_Å": -0.35, "other_bonds_since_the_reactants": "Si46–Cl81 formed"}, {"state": "the path's end", "is": "a minimum", "energy_eV": -1.74, "lengths_Å": {"Si41–Cl81": 2.15}, "stiff_vibrations_per_cm": [2166], "bonded_neighbours_Å": {"Si41": "Cl81 2.15, Si50 2.37, Si49 2.39, Si34 2.43", "Cl81": "Si41 2.15"}, "loewdin_charges_e": {"Si41": 0.28, "Cl81": -0.26, "mean of all atoms": 0.04}, "moments_muB": {"cell": 1.0, "Si37": 0.4}, "gap_eV": {"r²SCAN+rVV10": 0.65, "HSE06-D3(BJ)": 0.96}, "dipole_e_Å": -0.26, "other_bonds_since_the_reactants": "Si37–Si41 parted"}]}, "structures": {"about": "Positions in Å of the reacting groups and the atoms that hold them, with the vacuum along +z. The minima and saddles are r²SCAN+rVV10's. The slab is periodic in its plane, so two bonded atoms may be printed a cell apart.", "the path's start": "Si34 2.71 8.17 12.53; Si37 5.43 5.43 12.24; Si41 4.16 6.71 13.75; Si46 1.57 9.33 14.33; Si49 3.25 4.88 14.93; Si50 5.97 7.62 14.96; Cl81 2.60 8.38 15.97", "the saddle": "Si34 2.72 8.16 12.45; Si37 5.39 5.47 12.29; Si41 4.07 6.81 13.94; Si46 1.37 9.53 13.92; Si49 3.24 4.86 14.97; Si50 6.01 7.63 15.00; Cl81 2.79 8.26 15.66", "the path's end": "Si34 2.73 8.15 12.54; Si37 5.47 5.40 12.23; Si41 3.86 7.03 14.37; Si46 1.26 9.62 13.72; Si49 3.23 4.81 14.99; Si50 6.06 7.64 15.00; Cl81 2.92 8.06 16.00"}, "notes_on_the_results": {"doubts": ["By the path's start, Si35–Si46 parted too. The search didn't ask for that, and the energies include it.", "By the path's end, Si37–Si41 parted too. The search didn't ask for that, and the energies include it.", "A lower electronic state turned up at the path's start and the path's end, and was relaxed there. The path itself was followed in a higher one.", "One of the potential's lowest adsorbed complexes reacted as DFT relaxed it, by this step or another, so there may be a way with no barrier.", "In the saddle the total moment doesn't fit the number of electrons, since levels are partly filled over the k-points. That is no true spin state of one reacting site."]}, "run_times": ["r²SCAN+rVV10 relaxation, with the learned potential PET-MAD choosing the steps, 14 runs (80 to 81 atoms): 30 to 1,064 s each on 16 vCPUs (AMD EPYC, AMD EPYC 9755, AMD EPYC 9R45, Intel Xeon).", "r²SCAN+rVV10 single point, with a search for lower electronic states, 19 runs (80 to 81 atoms): 60 to 697 s each on 16 vCPUs (AMD EPYC, AMD EPYC 9755, Intel Xeon, Intel Xeon 6975P-C, Intel Xeon Platinum 8488C).", "search for the step's paths with the learned potential PET-MAD and D3(BJ), 2 runs (81 atoms): 310 to 1,702 s each on 16 vCPUs (AMD EPYC).", "starts for a second search with the learned potential PET-MAD and D3(BJ), 2 runs (81 atoms): 68 to 142 s each on 8 vCPUs (AMD EPYC, Intel Xeon).", "searches for saddles and their ends with a learned potential, and not DFT, 2 runs (81 atoms): 68 to 74 s each on one shared H100.", "single points on a second search's paths with the learned potential PET-MAD and D3(BJ), 2 runs (81 atoms): 28 to 45 s each on 4 vCPUs (AMD EPYC).", "r²SCAN+rVV10 relaxation of a molecule in the DFT code, with the learned potential PET-MAD choosing the steps (1 atoms): 75 s on 8 vCPUs (AMD EPYC).", "r²SCAN+rVV10 single point of a molecule in the DFT code, with a search for lower electronic states (1 atoms): 127 s on 8 vCPUs (AMD EPYC).", "r²SCAN+rVV10 search for saddles and their ends in the DFT code, with the learned potential PET-MAD choosing the steps, 2 runs (81 atoms): 3,232 to 13,056 s each on 16 vCPUs (Intel Xeon).", "search for the lowest product with the learned potential PET-MAD and D3(BJ) (81 atoms): 154 s on 16 vCPUs (AMD EPYC).", "rev-vdW-DF2 single point of a molecule in the DFT code, with a search for lower electronic states (1 atoms): 102 s on 8 vCPUs (AMD EPYC).", "RPBE single point of a molecule in the DFT code, with a search for lower electronic states (1 atoms): 35 s on 8 vCPUs (AMD EPYC).", "HSE06-D3(BJ) single point of a molecule in the DFT code, with a search for lower electronic states (1 atoms): 33 s on 8 vCPUs (AMD EPYC).", "rev-vdW-DF2 single point, with a search for lower electronic states, 2 runs (80 to 81 atoms): 42 to 307 s each on 16 vCPUs (AMD EPYC, Intel Xeon).", "RPBE single point, with a search for lower electronic states, 2 runs (80 to 81 atoms): 39 to 89 s each on 16 vCPUs (AMD EPYC, Intel Xeon).", "HSE06-D3(BJ) single point, with a search for lower electronic states (80 atoms): 13 s on one H200.", "rev-vdW-DF2 single points on 3 structures in the DFT code, with a search for lower electronic states (81 atoms): 275 s on 16 vCPUs (Intel Xeon).", "RPBE single points on 3 structures in the DFT code, with a search for lower electronic states (81 atoms): 196 s on 16 vCPUs (AMD EPYC).", "HSE06-D3(BJ) single points on 3 structures in the DFT code, with a search for lower electronic states (81 atoms): 50 s on one H100.", "r²SCAN+rVV10 force constants by finite differences in the DFT code, 6 runs (80 to 81 atoms): 452 to 1,631 s each on 16 vCPUs (AMD EPYC 9755, Intel Xeon 6975P-C).", "r²SCAN+rVV10 force constants by finite differences in the DFT code (1 atoms): 80 s on 8 vCPUs (AMD EPYC).", "search for open lines to the bond with the learned potential PET-MAD and D3(BJ) (81 atoms): 876 s on 16 vCPUs (AMD EPYC).", "r²SCAN+rVV10 search for a direct attack in the DFT code, with the learned potential PET-MAD choosing the steps, 5 runs (81 atoms): 595 to 8,444 s each on 16 vCPUs (AMD EPYC, Intel Xeon).", "first guesses at the step's saddles with the learned potential PET-MAD and D3(BJ) (81 atoms): 131 s on 16 vCPUs (AMD EPYC).", "relaxations with a learned potential, and not DFT (81 atoms): 12 s on one shared H100.", "checks of the proposed structures with the learned potential PET-MAD and D3(BJ) (81 atoms): 24 s on 8 vCPUs (AMD EPYC).", "search for an intact product with the learned potential PET-MAD and D3(BJ) (81 atoms): 270 s on 16 vCPUs (AMD EPYC).", "HSE06-D3(BJ) single point, with a search for lower electronic states (81 atoms): 14 s on one H100.", "single points of a molecule or a capped cluster in HSE06-D3(BJ), ωB97M-V, r²SCAN+rVV10, in a triple-zeta basis, in the DFT code, 3 runs (1 to 26 atoms): 4 to 103 s each on 8 vCPUs (AMD EPYC, AMD EPYC 9755, Intel Xeon).", "CCSD(T) of a molecule or a capped cluster in a triple-zeta basis, with MP2 in a quadruple-zeta one, in the DFT code, 2 runs (25 to 26 atoms): 346 to 2,194 s each on 32 vCPUs (Intel Xeon).", "CCSD(T) of a molecule or a capped cluster in a triple-zeta basis, with MP2 in a quadruple-zeta one, in the DFT code (1 atoms): 3 s on 8 vCPUs (AMD EPYC)."]}